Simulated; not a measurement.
{"property": "binding of a point defect to a dislocation", "host": "SiC", "host_structure": "4H", "dislocation": "basal 30° Shockley partial", "burgers_vector": "1/3⟨1-100⟩, 1.78 Å long", "line": "⟨11-20⟩", "glide_plane": "(0001)", "core": "Si core", "form": "glide set, with its core atoms paired along the line", "defect": "interstitial He", "series": ["Interstitials at the basal 30° Shockley partial (Si core) in 4H-SiC, by defect", "Interstitial He at the dislocations of 4H-SiC, by dislocation"], "definition": "The defect's energy in the perfect crystal less that at its best place found at the core, each over the same cell without it, so that a positive value means attraction. The defect is defined by the atoms added and removed, and may take any shape. The main value has the Fermi level at the middle of each method's own gap, and on each side the charge that HSE06 makes stable there, among those found. The cores' own bands keep their filling.", "cell": "A periodic cell of 896 atoms, 12.3 Å long along the line, has two straight dislocations of opposite sign, joined by a ribbon of single Shockley stacking fault. Each lies 17 Å from the nearest other, and the cell was strained to cancel its mean stress, except along the line. The two cores are chemically unlike. One dislocation takes the defect.", "method": "Plane-wave PAW DFT in our DFT code, at 0 K, with no vibrations or spin–orbit coupling. Every run has a cutoff of 330 eV (the middle of its fade, and below the program's default for many elements) and Gaussian smearing of 0.01 eV. r²SCAN relaxed the structures, at its own lattice. The values in HSE06 and a dielectric-dependent r²SCAN hybrid (15.1% exact exchange, which is 1/ε∞ in r²SCAN) are single points on those. Each supercell's energy follows our DFT code's search for lower electronic states, magnetic ones included. The reference is a perfect supercell of 896 atoms with the same length along the line. Forces are under 0.02 eV/Å, at the k-point (¼, ¼, ¼). Charged cells have Kumagai and Oba's correction, with r²SCAN's static permittivity (a mean of 10.0), and the two cells are aligned by the potential at the atoms farthest from the cores. A charge counts only where our own test finds its carriers bound to the defect, and not spread through the cell or along a core. A carrier that only a hybrid's own relaxation would trap is missed.", "search": "At the core the learned potential PET-MAD made 96 relaxations, from unlike hollows and other places and from random leaps. At each charge of the main search another learned potential relaxed 76 starts. DFT relaxed 13 structures: the lowest of those, and at other charges its own lowest and some with a bond opened. The perfect crystal was searched likewise, with 2 in DFT.", "known_errors": "This kind of calculation missed its small check against measurements. In Si, r²SCAN binds neutral O 44% and neutral B 90% more strongly than measured, and neutral Au 53% more weakly, though measurements average over sites. A weaker check of sites, mostly against images of nitride alloys, passed with 9 of 10: in eight cases in GaN, AlN and diamond (four from one experiment) r²SCAN puts the solute on the observed side of the core, as its size alone would, and in GaN it picks the dislocation that gathers more Al, but not the one that gathers more Mg. Binding energies in other hosts, and the charge levels, are unchecked. In 15 repeats, a cell with 1.8 times the atoms changed r²SCAN's binding by 0.025 eV (3%) on average, and by up to 0.08 eV (20%) for a charged dopant in GaAs. In 5, a longer line changed it by 0.016 eV (1%) on average. In 29 random cases, two searches from different seeds, one twice as wide and neither with exchanges of atoms, gave main values within 0.05 eV in 25. For a vacancy and an interstitial in SiC they differed by 0.6 and 0.7 eV (19 and 66%). In 6 cases the energy at some charge differed by over 0.1 eV, so the other charges and the levels are less sure. On 67 bindings in 14 semiconductors, r²SCAN in VASP differed by 0.024 eV (2%) on average, and at most by 0.18 eV (43%), for Cu in InP. That leaves out five in which VASP ended in another spin state, and those in which it gave no value. In 58 tests of r²SCAN, PBEsol and RPBE on small cells, these settings gave forces within 0.5% of those at 600 eV with the default cores.", "charge": {"at_the_core": 0, "in_the_perfect_crystal": 0}, "binding_energy_eV": {"r²SCAN": 0.63, "HSE06": 0.61, "dielectric-dependent r²SCAN hybrid": 0.62}, "agreement": "All find attraction. They span 0.02 eV, or 3% of their mean size.", "by_charge": {"+2": {"r²SCAN at the core": "6 Si + 4 C at 2.12–2.61 Å, 0.0 μB, but not stable while the clean core is neutral, so the core itself may hold these carriers", "r²SCAN in the perfect crystal": "not calculated"}, "+1": {"r²SCAN at the core": "4 C + 5 Si at 2.11–2.62 Å, 1.0 μB, but not stable while the clean core is neutral, so the core itself may hold these carriers", "r²SCAN in the perfect crystal": "not calculated"}, "0": {"r²SCAN at the core": "5 C + 5 Si at 2.11–2.63 Å, 0.0 μB", "r²SCAN in the perfect crystal": "6 Si + 6 C at 2.01–2.46 Å, 0.0 μB", "binding_eV": {"r²SCAN": 0.63, "HSE06": 0.61}}, "−2": {"r²SCAN at the core": "leaves electrons in a band", "r²SCAN in the perfect crystal": "not calculated"}}, "charge_levels": {"about": "Transitions between the charges that count, in eV above the perfect crystal's valence edge, so with no shallow, hydrogen-like ones. HSE06 has only the charges that r²SCAN makes stable in or near its gap, at the core or in the crystal. The core's are given only within the window in which the clean core stays neutral, as judged by the clean array's bands and by opening a bond to trap two carriers.", "r²SCAN": {"crystal's_gap": 2.61, "in_the_perfect_crystal": "none found", "window": [0.44, 2.44], "at_the_core": "none found", "binding_eV_with_the_Fermi_level_at_the_window's_ends": [0.63, 0.63]}, "HSE06": {"crystal's_gap": 3.14, "in_the_perfect_crystal": "none found", "window": [0.72, 2.96], "at_the_core": "none found", "binding_eV_with_the_Fermi_level_at_the_window's_ends": [0.61, 0.61]}}, "by_place": {"about": "r²SCAN's binding at each unlike place that it relaxed, with the charge 0 there and in the perfect crystal.", "columns": ["x from the core's middle (Å)", "y", "the clean site's volume (% over the crystal's)", "nearest atoms", "binding (eV)"], "rows": [[0.2, -0.8, 6.3, "5 C + 5 Si at 2.11–2.63 Å", 0.63], [0.0, 0.4, 4.7, "2 Si + 4 C at 1.98–2.39 Å", 0.45], [-2.2, -3.9, 4.1, "6 Si + 6 C at 2.02–2.51 Å", 0.14], [0.5, -1.3, 6.1, "5 Si + 5 C at 2.03–2.51 Å", 0.1]]}, "structures_in_r²SCAN": {"about": "Of the main states. Atoms are given in Å from the guest, with z along the line, and at the core y normal to (0001). The crystal's nearest neighbours are 1.89 Å apart. An interstitial's clean site is the six nearest atoms of the clean cell. A Löwdin charge depends on its basis, and suits only a comparison of the two places.", "clean_core": {"period_ang": 6.16, "in_6.16_ang_of_line": {"rings_of_3_4_5_or_7_atoms": {"5": 3}, "atoms_without_their_four_usual_neighbours": {"Si bonded to 3 C and 1 Si": 2}}, "shortest_and_longest_bonds_ang": {"Si–C": [1.83, 1.99], "Si–Si": [2.36, 2.36]}, "least_and_greatest_bond_angle_deg": [91, 124]}, "at_the_core": {"ang_from_the_core's_middle": 0.8, "side": "away from the extra half-plane (stretched)", "clean_site's_Voronoi_volume_percent_over_the_crystal's": 6.3, "electron's_potential_energy_at_the_clean_site_over_the_far_atoms'_eV": -0.09, "nearest_atoms": "5 C + 5 Si at 2.11–2.63 Å", "host_atoms_that_moved_over_0.3_bonds": 0, "Lowdin_charge_e": 0.06, "moment_added_to_the_cell_muB": 0.0, "atoms": ["He 0.00 0.00 0.00", "C 1.52 0.43 1.40", "C -1.69 0.44 -1.25", "C -0.50 -2.08 0.73", "Si -0.08 1.25 -1.88", "Si -1.49 -1.45 -0.92", "Si 1.35 -1.48 1.08", "C 1.56 0.40 -1.72", "Si -0.08 1.24 2.01", "C -1.72 0.40 1.85", "Si 2.41 1.04 -0.15", "Si -2.58 1.05 0.30", "Si 1.35 -1.47 -2.03", "Si -1.48 -1.46 2.17", "C 2.24 -2.12 -0.47", "C -0.49 -2.04 -2.36", "C -0.08 3.05 -1.48"]}, "in_the_perfect_crystal": {"nearest_atoms": "6 Si + 6 C at 2.01–2.46 Å", "host_atoms_that_moved_over_0.3_bonds": 0, "Lowdin_charge_e": 0.11, "moment_added_to_the_cell_muB": 0.0, "relaxation_volume_from_the_cell's_pressure_ang3": 3.5, "atoms": ["He 0.00 0.00 0.00", "Si -0.91 -0.85 1.58", "Si -0.91 -0.85 -1.58", "Si 1.82 -0.85 0.00", "C -0.90 1.06 1.56", "C -0.90 1.06 -1.56", "C 1.81 1.06 0.00", "C 0.89 -1.47 1.55", "C 0.89 -1.47 -1.55", "C -1.79 -1.47 0.00", "Si 0.89 1.69 1.55", "Si 0.89 1.69 -1.55", "Si -1.79 1.69 0.00"]}}, "run_times": ["r²SCAN relaxation of the host alone in the dipole's cell, with a search for lower electronic states, in our DFT code (896 atoms): 552 s on 32 vCPUs (AMD EPYC).", "a search of a defect's sites and shapes, with the learned potential PET-MAD, 2 runs (896 atoms): 390 to 553 s each on 16 vCPUs (AMD EPYC).", "r²SCAN relaxation of the defect in the dipole's cell, with a search for lower electronic states, in our DFT code, 13 runs (897 atoms): 32 to 84 s each on one H100.", "relaxations with a learned potential, and not DFT, 7 runs (897 atoms): 14 to 30 s each on one shared H100.", "r²SCAN relaxation of the host after the guest has left, in the dipole's cell, with a search for lower electronic states, in our DFT code (896 atoms): 35 s on one H100.", "HSE06 single point of the defect in the dipole's cell, with a search for lower electronic states, in our DFT code, 3 runs (897 atoms): 60 to 62 s each on one H100.", "HSE06 single point of the host alone in the dipole's cell, with a search for lower electronic states, in our DFT code (896 atoms): 57 s on one H200.", "r²SCAN relaxation of carriers that the clean core traps, in the dipole's cell, with a search for lower electronic states, in our DFT code, 2 runs (896 atoms): 548 to 551 s each on 32 vCPUs (AMD EPYC).", "HSE06 single point of carriers that the clean core traps, in the dipole's cell, with a search for lower electronic states, in our DFT code (896 atoms): 56 s on one H200.", "dielectric-dependent r²SCAN hybrid single point of the defect in the dipole's cell, with a search for lower electronic states, in our DFT code (897 atoms): 88 s on one H100.", "dielectric-dependent r²SCAN hybrid single point of the host alone in the dipole's cell, with a search for lower electronic states, in our DFT code (896 atoms): 78 s on one H200.", "r²SCAN relaxation of the host alone in the perfect supercell, with a search for lower electronic states, in our DFT code (896 atoms): 455 s on 32 vCPUs (AMD EPYC).", "r²SCAN relaxation of the defect in the perfect supercell, with a search for lower electronic states, in our DFT code, 2 runs (897 atoms): 31 s each on one H100.", "HSE06 single point of the defect in the perfect supercell, with a search for lower electronic states, in our DFT code (897 atoms): 62 s on one H100.", "HSE06 single point of the host alone in the perfect supercell, with a search for lower electronic states, in our DFT code (896 atoms): 61 s on one H200.", "dielectric-dependent r²SCAN hybrid single point of the defect in the perfect supercell, with a search for lower electronic states, in our DFT code (897 atoms): 87 s on one H100.", "dielectric-dependent r²SCAN hybrid single point of the host alone in the perfect supercell, with a search for lower electronic states, in our DFT code (896 atoms): 88 s on one H100."]}